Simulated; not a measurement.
{"formula": "MgTe2O5", "space_group": "Pbcn", "property": "point defect", "of": {"defect": "interstitial O"}, "method": {"name": "r²SCAN supercell at one k-point, searched from several starting structures in PBEsol, corrected for its size, and set against HSE06's band edges", "program": "VASP 6.6.1, with our DFT code for the band edges and the permittivity, and pydefect 0.10.1 for the correction"}, "notes": ["Charges from 0 to −2 were calculated, in a supercell of 128 atoms whose images lie 12.9 Å apart. There, at one mean-value k-point, away from Γ, VASP relaxed nine defect structures with PBEsol, and then, with r²SCAN, the best at each charge that the defect held. A relaxation stops, often at its first step in the second functional, once it is predicted to gain under 4 meV more in the first or 8 meV in the second, and that gain is counted. One that runs out of steps may have up to 50 meV left. The size correction (after Kumagai and Oba) uses a static permittivity of 8 to 21 by axis.", "The remaining notes are on the crystal's structure and ground state.", "The gap in r²SCAN is typically 20 to 30% too narrow, by our tests."], "caution": "Some of these results are doubtful; see the notes after them.", "structure": {"cell": {"a": 7.291, "b": 10.697, "c": 5.988}, "sites": [["Mg", "4c", 0, 0.0574, 0.25], ["Te", "8d", 0.1347, 0.3455, 0.009], ["O", "4c", 0, 0.4372, 0.25], ["O", "8d", 0.1485, 0.066, 0.5504], ["O", "8d", 0.1897, 0.2051, 0.1832]], "relaxed_in": "r²SCAN", "starting_structure": "a measured one from the Crystallography Open Database"}, "values": {"host_band_gap_eV": 3.37, "stable_charges": [0, -1, -2], "further_charges_may_be_stable": true, "transition_levels": [{"charges": "0/-1", "above_valence_band_eV": 1.21, "below_conduction_band_eV": 2.16}, {"charges": "-1/-2", "above_valence_band_eV": 1.41, "below_conduction_band_eV": 1.95}], "formation_energy_with_fermi_level_at_valence_band_top_eV": {"0": 2.02, "-1": 3.23, "-2": 4.65}, "formation_energy_with_fermi_level_in_mid_gap_eV": 1.28, "growth_for_these_energies": {"favours_the_defect": "most", "chemical_potentials_from_elements_at_0_K_eV": {"O": -1.1}, "in_equilibrium_with": ["the phases into which the crystal would decompose, in its place", "O₂ gas at 1000 K and 1 bar"]}, "opposite_growth": {"chemical_potentials_from_elements_at_0_K_eV": {"O": -1.59}, "in_equilibrium_with": ["the phases into which the crystal would decompose, in its place", "elemental Te", "solid TeO₂ from the Materials Project"], "adds_to_formation_energy_eV": 0.49}, "unpaired_electrons": {"0": 0, "-1": 1, "-2": 0}, "capture_of_a_carrier": {"charge_before": -1, "captures": "electron", "zero_phonon_line_eV": 1.95, "relaxation_energy_eV": 0.68, "mean_phonon_energy_meV": null, "huang_rhys_factor": null, "classical_barrier_to_nonradiative_capture_eV": null, "emission_peak_if_radiative_eV": 1.28, "emission_width_at_300_K_eV": 0.62}}, "ground_state": {"method": "r²SCAN", "program": "our DFT code", "energy_above_hull_meV_per_atom": 10, "magnetic_order": "none"}, "notes_on_the_results": {"notes": ["Aligned by the mean electrostatic potential, HSE06's valence-band top lies 0.41 eV below r²SCAN's, and its conduction-band bottom 0.24 eV above r²SCAN's, whose gap is 2.72 eV with the supercell's settings. These values leave out spin–orbit coupling, which narrows the ground state's gap by 0.05 eV. Unless it is said below, a deep level stays put while those edges move, so its depth changes by that edge's shift.", "At a charge of −2, it has 2 Te at 1.94 to 1.99 Å, and one O atom has moved 0.9 Å away from it. At a charge of −1, with one unpaired electron and 63% of the atoms' spin on one Te and two O, it has 2 Te at 1.99 Å, and one O atom has moved 0.9 Å away from it. At a charge of 0, it has 1 Te at 1.83 Å, and one O atom has moved 0.9 Å away from it.", "These energies put the crystal 11 meV per atom above its competing phases of other formulas, which is within the functional's error, so it is taken as level with them, which narrows the chemical potentials' range or fixes them. From its element at 0 K, whatever else that would form, it costs 1.10 eV less.", "At a charge of −1 the defect can capture an electron from the conduction-band bottom, which frees 1.95 eV. The atoms then rearrange, by 20.6 amu^½ Å in mass-weighted distance, and give 0.68 eV to phonons, so the emission peaks at 1.28 eV. Of that relaxation, 0.31 eV is the correction for the cell's size, mostly for the ions' polarisation beyond it. The motion and its forces are only those within the cell. An atom moves by 1.5 Å or more, so that distance is too long if a like site lies nearer. By the forces that set off that motion, the phonons' mean energy is 97 meV, and so the Huang–Rhys factor is 7.0. That makes the band 0.60 eV wide at half its height in the cold, and 0.62 eV at 300 K. The two states' parabolas cross 0.60 eV up, which is the classical barrier to capture without light. Any error in HSE06's gap passes into these energies. One pair of parabolas doesn't describe so long a move, so the phonons' energy, the Huang–Rhys factor and the barrier can't be trusted. The electron is taken from its band's edge, though by this method it first traps itself in this crystal, by 0.65 eV, which would lower the zero-phonon line by as much. In our tests in GaN, this method's emission peaks were 0.15 to 0.9 eV too low.", "No run was made at a positive charge, since the search stops where PBEsol shows no level of the defect's own for more holes, so such a state isn't ruled out.", "O₂ is taken as no richer than at 1000 K and 1 bar, and all else is at 0 K. With the Fermi level less than 1.04 eV below the conduction-band bottom its energy is below zero, so it would form until it had pushed the Fermi level back.", "The charge −1 is stable by only 0.10 eV, which is within this method's error, so it may not be stable at all. Each charge's spin was chosen at a k-point that splits degenerate levels, and in PBEsol unless another came close there, so a higher one may be the true one. Only its likeliest places were calculated, so a lower one may have been missed. Only the nearest neighbours are listed, so longer bonds may be left out. HSE06 often makes so wide a gap too narrow, by a few tenths of an eV or, in the widest, by over 2 eV, so levels may lie further from one edge or both than is given, and one just inside the true gap may be missed. The edges' error also passes into the formation energies of charged states, and of those with a shallow or localised carrier."], "on_the_method": {"known_error": "This sort of defect wasn't checked systematically, but donors' levels deeper than 0.1 eV were 0.4 eV from measured ones on average, and anion vacancies' 0.6 eV; formation energies were 0.5 eV off for Schottky and Frenkel pairs, nearly all in halides, and a like calculation of neutral oxygen vacancies was 0.8 eV off."}}, "run_times": {"this_property": ["Our DFT code, r²SCAN single point (32 atoms, 24 k-points): 17 s on 4 vCPUs (AMD EPYC).", "Our DFT code, HSE06 single point with band energies (32 atoms, 24 k-points, bands at 1 k-point): 3.0 min on 16 vCPUs (AMD EPYC).", "Our DFT code, r²SCAN single point with band energies (32 atoms, 54 k-points, bands at 4 k-points): 11 s on 16 vCPUs (AMD EPYC).", "Our DFT code, r²SCAN DFPT Γ-point phonons, permittivity and Born charges with their ground state (32 atoms, 36 k-points, further k-points of its own for the field's response): 3.0 min on 16 vCPUs (Intel Xeon).", "pydefect, finite-size charge corrections, 15 runs: 2 to 10 s each on 4 vCPUs, summing to 54 s.", "Its runs, timed or not, include those on the perfect crystal, and any on an element, but not those behind its hull of competing phases."]}}